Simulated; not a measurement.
{"formula": "LuNi5Sn", "space_group": "Pnma", "property": "relaxed structure and formation energy", "method": {"name": "r²SCAN", "program": "dft", "known_error": "On magnetic metals in our tests, it missed measured formation enthalpies by 0.08 eV per atom and volumes by 2% on average. Its competing phases and elements may have used any of our builds. Put on one zero, their energies agreed within 0.13 meV per atom in nine of ten, but about one magnetic run in fifty ended in another state."}, "notes": ["A learned potential took the relaxation's first steps, and DFT finished it. No distortion of lower symmetry was looked for, except any that an order of spins or orbitals brings, so the crystal may be unstable against one.", "The values with spin–orbit coupling rest on a further run, with no atom moved and the spins started along c. All the others leave it out.", "The hull is built from a list of measured and predicted phases of these elements, in the same method. Most of those were relaxed by a learned potential and then loosely by DFT, which in a few left the potential's cell as it was.", "In our tests the cohesive energies of 22 transition metals missed by 0.4 eV per atom on average, and a compound carries its elements' errors in proportion.", "The states at the Fermi level are averaged over about 0.1 eV.", "A label such as Ni1 counts that element's sites, in the structure's order.", "The formation energy is relative to hcp Lu (ferromagnetic in r²SCAN, unlike the real metal; the moments lower that metal by about 25 meV per Lu atom), ferromagnetic fcc Ni and grey Sn.", "r²SCAN puts grey tin, the reference for Sn, about 0.1 eV per atom too far below white tin, the metal (against the real difference in Mehl et al., arXiv:2010.07168). So a metal's formation energy can be about 0.1 eV too high for each Sn atom, as our fit to measured intermetallics also finds, with a wide scatter. That changes its energy above the hull only where elemental Sn is a competing phase."], "caution": "Some of these results are doubtful; see the notes after them.", "structure": {"cell": {"a": 7.927, "b": 4.774, "c": 10.126}, "sites": [["Lu", "4c", 0.2471, 0.25, 0.0619], ["Ni", "4c", 0.0463, 0.25, 0.5996], ["Ni", "4c", 0.3111, 0.25, 0.7415], ["Ni", "4c", 0.4157, 0.25, 0.5165], ["Ni", "8d", 0.0661, 0.5, 0.8097], ["Sn", "4c", 0.1399, 0.25, 0.3621]], "relaxed_in": "r²SCAN", "before_relaxation": {"source": "a calculated one from the Materials Project", "space_group": "Pnma", "cell": {"a": 7.903, "b": 4.778, "c": 10.103}, "sites": [["Lu", "4c", 0.2457, 0.25, 0.0604], ["Ni", "4c", 0.0471, 0.25, 0.5988], ["Ni", "4c", 0.3111, 0.25, 0.742], ["Ni", "4c", 0.4144, 0.25, 0.5173], ["Ni", "8d", 0.0663, 0.501, 0.8095], ["Sn", "4c", 0.1397, 0.25, 0.3607]]}}, "values": {"formation_energy_eV_per_atom": -0.331, "energy_above_hull_meV_per_atom": 0, "cohesive_energy_eV_per_atom": 4.74, "band_gap_eV": 0.0, "states_at_fermi_level_per_eV_per_atom": 0.81, "unenhanced_sommerfeld_coefficient_mJ_per_K2_per_mol_of_atoms": 1.92, "density_g_per_cm3": 10.18, "volume_Å3_per_atom": 13.69, "magnetic_order": "ferromagnetic", "kind_of_order_is_decided_in_this_method": false, "net_moment_μB_per_formula_unit": 1.14, "formation_energy_with_spin_orbit_eV_per_atom": -0.332, "band_gap_with_spin_orbit_eV": 0.0, "states_at_fermi_level_with_spin_orbit_per_eV_per_atom": 0.83, "dimensions_of_bonding": 3, "is_polar": false, "nearest_neighbours_Å": {"Ni–Ni": 2.38, "Ni–Sn": 2.52, "Lu–Ni": 2.74}, "neighbours": {"Lu": "15 Ni at 2.74 to 3.28 Å and 4 Sn (1 at 3.16, 1 at 3.21 and 2 at 3.25 Å)", "Ni1": "5 Ni (4 at 2.44 to 2.54 and 1 at 3.05 Å), 3 Sn (1 at 2.52 and 2 at 2.83 Å) and 3 Lu (1 at 2.88 and 2 at 2.92 Å)", "Ni2": "7 Ni at 2.38 to 2.54 Å, 2 Sn at 2.71 Å and 3 Lu (2 at 3.04 and 1 at 3.28 Å) [icosahedron]", "Ni3": "8 Ni (5 at 2.41 to 2.44 and 3 at 2.76 to 3.05 Å), 1 Sn at 2.69 Å and 3 Lu (1 at 2.74 and 2 at 2.75 Å)", "Ni4": "7 Ni at 2.38 to 2.44 Å, 2 Sn at 2.67 Å and 3 Lu (1 at 3.05, 1 at 3.15 and 1 at 3.16 Å) [icosahedron]", "Sn": "10 Ni at 2.52 to 2.83 Å and 4 Lu (1 at 3.16, 1 at 3.21 and 2 at 3.25 Å)"}, "lowest_mixture_of_other_formulas": [{"formula": "Lu3Ni14Sn", "space_group": "R3m", "share_of_atoms": 0.701, "formation_energy_eV_per_atom": -0.324, "structure_is_by_analogy": true}, {"formula": "Ni3Sn2", "space_group": "Pnma", "share_of_atoms": 0.195, "formation_energy_eV_per_atom": -0.215, "structure_is_from": "the Materials Project"}, {"formula": "LuNi2Sn", "space_group": "P6_3/mmc", "share_of_atoms": 0.104, "formation_energy_eV_per_atom": -0.52, "structure_is_from": "OQMD"}], "energy_above_that_mixture_meV_per_atom": -8}, "notes_on_the_results": {"notes": ["The LuNi₂Sn in the mixture lies 40 meV per atom below a measured form, which is in space group Fm-3m (COD 1522915).", "Another structure of this formula, one built by analogy with a form of CeNi₅Sn, in space group P6_3/mmc, lies 5 meV per atom above the crystal, which counts as a tie, and has nearly the same volume.", "The relaxed crystal is itself among the listed phases, one from the Materials Project, and the Materials Project or the COD lists a sample in its space group.", "The magnetic order is undecided, since the lowest states are too close to rank with confidence. DFT often gives a metal weak moments that the real one lacks, so this one's may not be real."]}, "run_times": {"relaxation_and_ground_state": ["The learned potential PET-OMat, first guess at the structure, which DFT may not use (28 atoms): 14 s on 4 vCPUs (AMD EPYC).", "r²SCAN single point, 78 runs: from 21 s (28 atoms, 45 k-points, spin-polarised) to 8.4 min (28 atoms, 240 k-points, spin-polarised) on 16 vCPUs, summing to 2.0 h.", "r²SCAN relaxation, 2 runs (28 atoms, 108 k-points, 5 steps): 24 s and 71 s (spin-polarised) on 16 vCPUs (AMD EPYC).", "r²SCAN single point, 16 runs (28 atoms, 96 k-points, spin-polarised, light settings): 6.8 to 34 min each on 16 vCPUs, summing to 4.6 h.", "r²SCAN single point, 3 runs (28 atoms, 96 k-points, spin-polarised, light settings): 27 to 41 min each on 32 vCPUs (Intel Xeon), summing to 96 min.", "r²SCAN relaxation, with its SCF unconverged (28 atoms, 240 k-points, spin-polarised, 5 steps): 3.7 h on 16 vCPUs (Intel Xeon).", "r²SCAN relaxation (28 atoms, 240 k-points, spin-polarised, 3 steps): 86 min on 32 vCPUs (Intel Xeon).", "r²SCAN relaxation, unfinished (28 atoms, 240 k-points, spin-polarised): 5.0 h on 16 vCPUs (Intel Xeon).", "r²SCAN single point with band energies (28 atoms, 240 k-points, bands at 135 k-points, spin-polarised): 4.2 min on 16 vCPUs (Intel Xeon).", "r²SCAN single point with density of states (28 atoms, 72 k-points, 576-point k-mesh for the density of states, spin-polarised): 49 s on 16 vCPUs (AMD EPYC).", "r²SCAN+SOC single point with density of states (28 atoms, 72 k-points, 576-point k-mesh for the density of states): 8.9 min on 16 vCPUs (Intel Xeon).", "Together these used 346 vCPU-hours."]}}